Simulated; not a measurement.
{"formula": "CuGaO2", "space_group": "R-3m", "property": "point defect", "of": {"defect": "O vacancy"}, "method": {"name": "HSE06 supercell at one k-point, with the atoms held where r²SCAN left them after a search in PBEsol, and corrected for its size", "program": "VASP 6.6.1, with our DFT code for the band gap and the permittivities, and pydefect 0.10.1 for the correction", "known_error": "Seven anion vacancies' levels were 0.5 eV from measured ones on average."}, "notes": ["Charges from +2 to 0 were calculated, in a supercell of 80 atoms whose images lie 10.3 Å apart. There, at one mean-value k-point, away from Γ, VASP relaxed seven defect structures with PBEsol, and then, with r²SCAN, the best at each charge that the defect held. A relaxation stops, often at its first step in the second functional, once it is predicted to gain under 4 meV more in the first or 8 meV in the second, and that gain is counted. One that runs out of steps may have up to 50 meV left. The size correction (after Kumagai and Oba) uses a static permittivity of 6.9 to 11.3 by axis.", "The remaining notes are on the crystal's structure and ground state.", "r²SCAN puts Cu's and Ag's filled d levels too high, so such a compound's gap is typically 0.8 to 1.5 eV too narrow, and can close."], "caution": "Some of these results are doubtful; see the notes after them.", "structure": {"cell": {"a": 2.966, "c": 17.149}, "sites": [["Cu", "3a", 0, 0, 0], ["Ga", "3b", 0, 0, 0.5], ["O", "6c", 0, 0, 0.1079]], "relaxed_in": "r²SCAN", "starting_structure": "a calculated one from the Materials Project"}, "values": {"host_band_gap_eV": 2.45, "stable_charges": [2, 1, 0], "further_charges_may_be_stable": true, "transition_levels": [{"charges": "+2/+1", "above_valence_band_eV": 0.22, "below_conduction_band_eV": 2.23}, {"charges": "+1/0", "above_valence_band_eV": 0.64, "below_conduction_band_eV": 1.81}]}, "ground_state": {"method": "r²SCAN", "program": "our DFT code", "energy_above_hull_meV_per_atom": 0, "magnetic_order": "none"}, "notes_on_the_results": {"notes": ["VASP then ran HSE06 on three of the defect's structures and on the perfect cell, with the atoms held. Those are the states that were stable in r²SCAN or might become so, and the hybrid hasn't tested any other charge. The valence-band top is the perfect cell's highest level, moved by r²SCAN's step from its k-point to the true top, and the gap of 2.5 eV is HSE06's by our DFT code.", "As the Fermi level rises through the gap, the defect's charge goes from +2 to +1, then 0. (+2/+1) lies 0.22 eV above the valence-band top and 2.23 eV below the conduction-band bottom. (+1/0) lies 0.64 eV above the valence-band top and 1.81 eV below the conduction-band bottom. No negative state was found to be stable in the gap.", "Counting from the valence-band top, the study from r²SCAN's energies, in the same gap, has (+2/+1) at 0.40 eV; (+1/0) at 0.70 eV.", "At a charge of +2, its nearest Cu (at first 1.85 Å away) moves about 0.05 Å inwards, and its 3 nearest Ga (at first 1.99 Å away) move about 0.2 Å outwards. At a charge of +1, with one unpaired electron and 33% of the atoms' spin on five Cu, its nearest Cu (at first 1.85 Å away) moves about 0.2 Å inwards, and its 3 nearest Ga (at first 1.99 Å away) move about 0.1 Å outwards. At a charge of 0, its nearest Cu (at first 1.85 Å away) moves about 0.4 Å inwards, and its 3 nearest Ga (at first 1.99 Å away) move about 0.05 Å inwards.", "No run was made at a negative charge, since the search stops where PBEsol shows no level of the defect's own for more electrons, so such a state isn't ruled out. That near the valence-band top, and at so high a charge, (+2/+1) may not lie in the gap at all, given the error of the correction for the cell's size.", "HSE06 often makes so wide a gap too narrow, by a few tenths of an eV or, in the widest, by over 2 eV, so levels may lie further from one edge or both than is given, and one just inside the true gap may be missed."]}, "run_times": {"this_property": ["Our DFT code, r²SCAN single point (4 atoms, 256 k-points): 2 s on 4 vCPUs (AMD EPYC).", "Our DFT code, HSE06 single point with band energies (4 atoms, 432 k-points, bands at 2 k-points): 19 s on 16 vCPUs (AMD EPYC).", "Our DFT code, r²SCAN single point with band energies (4 atoms, 400 k-points, bands at 4 k-points): 3 s on 4 vCPUs (AMD EPYC).", "Our DFT code, r²SCAN DFPT Γ-point phonons, permittivity and Born charges with their ground state (4 atoms, 432 k-points, further k-points of its own for the field's response): 21 s on 4 vCPUs (AMD EPYC).", "pydefect, finite-size charge corrections, 8 runs: 2 to 3 s each on 4 vCPUs (AMD EPYC), summing to 19 s.", "Its runs, timed or not, include those on the perfect crystal, and the semilocal search for the defect's structures."]}}